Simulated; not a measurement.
{"formula": "AgCuIn2Te4", "space_group": "I-42m", "property": "Raman spectrum", "method": {"name": "harmonic modes at Γ, from force constants by displacements in r²SCAN+rVV10, and Born charges and Raman tensors by perturbation theory in r²SCAN, with Placzek's formula for a powder's areas at 532 nm and 300 K, off resonance", "program": "The DFT code, with our own scripts for the modes, their symmetries and their areas", "known_error": "In our tests on 40 insulators, half of 110 measured Raman lines were met within 1.4%, and nine in ten within 7%."}, "notes": ["Strongest means of largest area. Widths aren't calculated, and a narrow line may stand taller.", "Only a few kinds of bond are examined in naming a mode's motion, so it may also stretch others.", "Copper's filled 3d levels lie too high in r²SCAN, which often makes the gap far too narrow, so the electrons' response may be several times too large.", "Stability away from Γ wasn't calculated.", "The values leave out spin–orbit coupling.", "The remaining notes are on the crystal's structure and ground state.", "The ground state's two gaps alone don't show whether spin–orbit coupling has inverted the bands.", "r²SCAN+rVV10 puts Cu's and Ag's filled d levels too high, so such a compound's gap is typically 0.6 to 1.1 eV too narrow, and can close.", "With spin–orbit coupling a gap in r²SCAN+rVV10 is usually too narrow, unless the bands are inverted, so it needn't be nearer the real one than the gap without."], "caution": "Some of these results are doubtful; see the notes after them.", "values": {"lines_allowed_by_symmetry": 14, "strongest_line_cm-1": null, "strongest_line_percent_of_area": null, "strongest_line_efficiency_1e-9_per_cm_per_sr": null, "total_efficiency_1e-9_per_cm_per_sr": null, "lines": [{"frequency_cm-1": 35, "symmetry": "E", "area_percent_of_strongest": null, "kinetic_energy_and_motion": "Te 43%, Ag 27%, In 26%"}, {"frequency_cm-1": 44, "symmetry": "B2", "area_percent_of_strongest": null, "kinetic_energy_and_motion": "Ag 50%, Te 31%, Cu 19%"}, {"frequency_cm-1": 54, "symmetry": "B1", "area_percent_of_strongest": null, "kinetic_energy_and_motion": "In 60%, Te 40%"}, {"frequency_cm-1": 63, "symmetry": "E", "area_percent_of_strongest": null, "kinetic_energy_and_motion": "Te 47%, In 31%, Cu 16%"}, {"frequency_cm-1": 117, "symmetry": "B2", "area_percent_of_strongest": null, "kinetic_energy_and_motion": "Ag 36%, Te 30%, Cu 30%"}, {"frequency_cm-1": 122, "symmetry": "E", "area_percent_of_strongest": null, "kinetic_energy_and_motion": "Ag 47%, In 23%, Te 17%"}, {"frequency_cm-1": 126, "symmetry": "A1", "area_percent_of_strongest": null, "kinetic_energy_and_motion": "Te 100%"}, {"frequency_cm-1": 138, "symmetry": "A1", "area_percent_of_strongest": null, "kinetic_energy_and_motion": "Te 100%"}, {"frequency_cm-1": 154, "symmetry": "E", "area_percent_of_strongest": null, "kinetic_energy_and_motion": "Te 36%, In 32%, Cu 26%"}, {"frequency_cm-1": 159, "symmetry": "E", "area_percent_of_strongest": null, "kinetic_energy_and_motion": "Te 53%, In 46%"}, {"frequency_cm-1": 163, "symmetry": "B2", "area_percent_of_strongest": null, "kinetic_energy_and_motion": "Te 44%, Cu 39%; stretches Cu–Te"}, {"frequency_cm-1": 170, "symmetry": "E", "area_percent_of_strongest": null, "kinetic_energy_and_motion": "Te 48%, Cu 34%, In 18%; stretches Cu–Te"}, {"frequency_cm-1": 174, "symmetry": "B1", "area_percent_of_strongest": null, "kinetic_energy_and_motion": "Te 60%, In 40%"}, {"frequency_cm-1": 179, "symmetry": "B2", "area_percent_of_strongest": null, "kinetic_energy_and_motion": "In 55%, Te 39%"}], "optical_modes_by_where_symmetry_allows_them": {"Raman": "2A1 + 2B1", "Raman and infrared": "4B2 + 6E", "neither Raman nor infrared": "A2"}, "mean_electronic_permittivity": null}, "structure": {"cell": {"a": 6.332, "c": 12.583}, "sites": [["Ag", "2a", 0, 0, 0], ["Cu", "2b", 0, 0, 0.5], ["In", "4d", 0, 0.5, 0.25], ["Te", "8i", 0.2365, 0.2365, 0.3855]], "relaxed_in": "r²SCAN+rVV10", "starting_structure": "a calculated one from the Alexandria database"}, "ground_state": {"method": "r²SCAN+rVV10", "program": "dft", "energy_above_hull_meV_per_atom": 4, "magnetic_order": "none"}, "notes_on_the_results": {"notes": ["In r²SCAN+rVV10 the crystal has almost no gap, so any laser would be in resonance.", "In r²SCAN+rVV10 the least direct gap is only 0.24 eV, under our limit of 0.3 eV, below which the response to a field may not be converged.", "In r²SCAN+rVV10 the least direct gap is only 0.24 eV, under our limit of 0.7 eV, below which a response of third order depends strongly on the gap, and may not be converged. So the lines' areas, the permittivity and any longitudinal frequency are unsettled, and nothing that rests on them counts as a value.", "Its lines under 50 cm⁻¹ aren't counted among the strongest, in the shares or in the efficiencies. They lie close to the laser's own line, and their areas go nearly as the inverse square of an unsure frequency. As calculated, and in percent of the strongest line above 50 cm⁻¹, those areas are 7 at 35 and 7 at 44 cm⁻¹.", "By the unsettled areas, the line of largest area above 50 cm⁻¹, at 138 cm⁻¹ and of symmetry A1, has an efficiency of 45625 × 10⁻⁹ per cm and steradian, and 56% of the area of all the transverse lines above 50 cm⁻¹. Together, they have 81255 × 10⁻⁹ per cm and steradian.", "In the vibration at 138 cm⁻¹, with the largest move of an atom taken as 0.1 Å, the first-order changes of length include +0.09 Å for Cu–Te (2.56 Å long) and −0.06 Å for In–Te (2.82 Å long).", "With a least direct gap of only 0.24 eV in r²SCAN+rVV10, the Raman strengths are rough, and in our test a gap of 1.2 eV gave ZnO the wrong strongest line. They grow fast as a gap narrows, so any error in the gap shows in them, and a laser of 2.33 eV that is near the real gap, or above it, gives other strengths, by resonance.", "Polar modes are given at their transverse frequencies, with only the Raman area that is scattered within about 15 cm⁻¹ of those. Their longitudinal and oblique waves scatter at other frequencies, up to 188 cm⁻¹, and are left out of the lines, the total and the shares."]}, "run_times": {"this_property": ["r²SCAN+rVV10 finite-difference Γ-point phonons with their ground state (8 atoms, 147 k-points): 70 s on 16 vCPUs (AMD EPYC).", "r²SCAN+rVV10 finite-difference Γ-point phonons with their ground state (8 atoms, 600 k-points): 4.1 min on 16 vCPUs (AMD EPYC).", "r²SCAN DFPT permittivity and Born charges with their ground state (8 atoms, 147 k-points, 10×10×10 k-mesh for the density and further k-points of its own for the field's response): 79 s on 16 vCPUs (AMD EPYC).", "r²SCAN DFPT Raman tensors and χ⁽²⁾ with their ground state (8 atoms, 4×4×4 k-mesh, 7×7×7 k-mesh for the density and further k-points of its own for the field's response): 22 min on 16 vCPUs (AMD EPYC).", "Together these used 7.5 vCPU-hours."]}}